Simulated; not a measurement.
{"formula": "Rb2Ni3S4", "space_group": "Fmmm", "property": "large polarons", "method": {"name": "r²SCAN, by Fröhlich's model and Feynman's solution of it, from the band masses, the Born charges and the vibrations at Γ", "program": "dft", "known_error": "In our tests on six simple semiconductors and halides, the electrons' coupling lay within 20% of the value that follows from measurements in five (listed by Devreese, arXiv:cond-mat/0004497) and was half of it in CuCl (whose measured phonon we took from memory), and holes, edges of d or f bands and compounds of Pb, Bi or Po weren't tested."}, "notes": ["Masses are in electron masses, at the polar phonons' energy from each band edge, and α is the Fröhlich coupling. The model leaves out short-range forces, which can trap a carrier whatever its α.", "Here k is in the reciprocal vectors of the cell that is given."], "caution": "Some of these results are doubtful; see the notes after them.", "structure": {"cell": {"a": 5.865, "b": 9.934, "c": 13.804}, "sites": [["Rb", "8i", 0, 0, 0.3383], ["Ni", "4a", 0, 0, 0], ["Ni", "8e", 0.25, 0.25, 0], ["S", "16m", 0, 0.1677, 0.1037]], "relaxed_in": "r²SCAN", "starting_structure": "a calculated one from the Materials Project"}, "values": {"electron_frohlich_coupling": 1.94, "electron_polaron_binding_meV": 26, "electron_polaron_mass_m_e": 1.7, "hole_frohlich_coupling": 3.13, "hole_polaron_binding_meV": 42, "hole_polaron_mass_m_e": 4.7, "mean_longitudinal_polar_phonon_meV": 13}, "ground_state": {"method": "r²SCAN", "program": "dft", "energy_above_hull_meV_per_atom": 0, "magnetic_order": "none"}, "notes_on_the_results": {"notes": ["ε∞ is 6.18 and ε₀ is 8.80, and 1/ε∞ − 1/ε₀, as a mean over directions, is 0.0518. The longitudinal polar modes that screen most lie between 10 and 13 meV.", "Electrons, at a point near k = (0.41, 0.01, 1): the conductivity mass is 1.1, and α uses ⟨√m⟩² = 1.3. Summed over the polar modes, α is 1.94, and with a mean phonon of 13 meV the length √(ħ/2mω) is 15.2 Å. The polaron is bound by 26.0 meV, and its mass is 1.7. With the band's anisotropy, the coupling is taken to add to the polaron's mass as α = 2.14 would in a round band. By direction and band, the masses run from about 0.60 to 2.8 or more, so one mass stands for them only roughly. Another valley at a point near k = (0.12, 0.65, 1), 0.06 eV further from the gap, is left out.", "Holes, at a point near k = (0.69, 0.01, 0.01): the conductivity mass is 2.0, and α uses ⟨√m⟩² = 2.6. Summed over the polar modes, α is 3.13, and with a mean phonon of 13 meV the length √(ħ/2mω) is 10.7 Å. The polaron is bound by 42.3 meV, and its mass is 4.7. With the band's anisotropy, the coupling is taken to add to the polaron's mass as α = 3.70 would in a round band. By direction and band, the masses run from about 1.3 to 19 or more, so one mass stands for them only roughly. Another valley at a point near the zone-boundary point k = (0, 0, 1), 0.12 eV further from the gap, is left out.", "With so narrow a calculated gap, ε∞ and a light band's mass can be far off, and the polarons' values with them.", "The remaining notes are on the crystal's structure and ground state.", "At its size, the gap in r²SCAN is typically 20 to 40% too narrow, by our tests, and can be under half the real one."]}, "run_times": {"this_property": ["r²SCAN DFPT Γ-point phonons, permittivity and Born charges with their ground state (9 atoms, 135 k-points, further k-points of its own for the field's response): 26 s on 16 vCPUs (AMD EPYC).", "r²SCAN single point with band energies, 2 runs (9 atoms, 48 k-points): 7 s (bands at 197 k-points) and 12 s (bands at 393 k-points) on 16 vCPUs (Intel Xeon).", "r²SCAN single point with band energies, 8 runs (9 atoms, 48 k-points): from 6 s (bands at 1 k-point) to 13 s (bands at 12 k-points) on 4 vCPUs (Intel Xeon), summing to 70 s.", "Together these used 17 vCPU-minutes."]}}